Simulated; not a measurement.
{"formula": "Ra2ZrTiO6", "space_group": "Fm-3m", "property": "spin–orbit splittings at the band edges", "method": {"name": "r²SCAN with spin–orbit coupling", "program": "dft", "known_error": "In our tests on 11 semiconductors with no atom heavier than tellurium, r²SCAN's split-off energies were typically 5% under the measured ones (in Carrier and Wei, arXiv:cond-mat/0403409), while its gaps are usually too narrow, and its spin splittings have had only one test against measurement (Sakano et al., arXiv:1205.3005)."}, "notes": ["The bands, and so the gap, were made self-consistent with spin–orbit coupling, with no atom moved.", "The crystal has an inversion, which with time reversal keeps every level twofold, so no band's spins are split.", "The remaining notes are on the crystal's structure and ground state.", "Nearly all the compounds of Ra from which the hull is built are copies of like elements' compounds, so a missing competing phase is likelier than usual.", "The gap in r²SCAN is typically 20 to 30% too narrow, by our tests.", "With spin–orbit coupling a gap in r²SCAN is usually too narrow, so it needn't be nearer the real one than the gap without."], "structure": {"cell": {"a": 8.286}, "sites": [["Ra", "8c", 0.25, 0.25, 0.25], ["Zr", "4a", 0, 0, 0], ["Ti", "4b", 0.5, 0.5, 0.5], ["O", "24e", 0.2572, 0, 0]], "relaxed_in": "r²SCAN", "starting_structure": "a guess, made by putting other elements into another crystal's structure, with its cell estimated from like compounds, by learned potentials and a fit to DFT's volumes"}, "values": {"r²SCAN_gap_without_the_coupling_eV": 2.78, "r²SCAN_gap_with_the_coupling_eV": 2.68, "valence_top_at": "Γ", "conduction_bottom_at": "Γ", "valence_spin_splitting_meV": 0, "valence_spin_splitting_coefficient_α_eV_Å": 0, "conduction_split_off_energy_eV": 0.024, "conduction_spin_splitting_meV": 0, "conduction_spin_splitting_coefficient_α_eV_Å": 0}, "ground_state": {"method": "r²SCAN", "program": "dft", "energy_above_hull_meV_per_atom": 9, "magnetic_order": "none"}, "notes_on_the_results": {"notes": ["Without the coupling, the valence edge at Γ is a threefold level. With it, the second pair of levels there lies under 1 meV lower than the first, and the third 91 meV lower. The closest fit to one threefold level has a split-off energy of 91 meV. That doesn't count as a value, since without the coupling another level lies only 49 meV beyond it, and may be among those pairs.", "Without the coupling, the conduction edge at Γ is a threefold level. With it, the edge there is fourfold, counting spins, and a twofold level lies 24 meV higher, which is the split-off energy."]}, "run_times": {"this_property": ["r²SCAN+SOC single point with band energies (10 atoms, 4×4×4 k-mesh, with a search for the band edges over many further k-points): 32 s on 16 vCPUs (Intel Xeon)."]}}